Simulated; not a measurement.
{"formula": "Mn2Fe3Al3", "space_group": "Immm", "property": "phonon spectrum", "method": {"name": "harmonic phonons by finite displacements in r²SCAN", "program": "The DFT code for the forces and phonopy 4.13 for the interpolation, with our own scripts for the force constants and sums", "known_error": "In our tests on crystals that r²SCAN makes magnetic metals, the highest optical frequency at Γ, without any longitudinal shift, was typically 4% from the measured one and at worst 19% (12 crystals), but it gave a stable ferromagnet (hcp Co) a large imaginary mode in two programs."}, "notes": ["The force constants are from frozen waves at 14 distinct wavevectors, on a superlattice that is at least 10 Å across.", "Its magnetic state has less symmetry than its space group, as has any distortion that comes with it, which can split modes, and where it makes two kinds of one named point, the softer is listed.", "The electrons are smeared by 0.15 eV, which weakens any anomaly that comes from the Fermi surface.", "The sums over the modes are given whether or not the crystal survives to each temperature, and leave out anharmonicity, thermal expansion, the electrons' part and the spins' part.", "The k-points can move a metal's low modes far: in our tests a denser mesh raised one by half in one metal, and made a large imaginary one real in another.", "An instability that the Fermi surface causes between the calculated wavevectors could be missed, as could a weak one to a uniform strain.", "The Debye temperature is that of a Debye spectrum with the same mean frequency, and can lie far from the usual one, which rests on the sound waves.", "The dispersion's lines are in the reciprocal axes of the conventional cell, and run from Γ up to the wave that doubles the primitive cell. A point with * is interpolated, which is least sure for the lowest branches, and can make a real mode imaginary. The moments make some equivalent directions unlike. Each line is only one of those, and its indices don't say which.", "Wavevectors q are in the reciprocal axes of the conventional cell.", "The remaining notes are on the crystal's structure and ground state.", "r²SCAN puts the magnetic metals Cr, Fe and Co too low in energy beside many of their compounds, so one that has been made can seem unstable, most of all where that element is among its competing phases.", "r²SCAN can give a metal moments that are too large, or that the real one lacks, and can choose the wrong order."], "caution": "The crystal's structure or ground state is in some doubt; see the notes after the results.", "values": {"has_imaginary_modes": false, "highest_frequency_cm-1": 394, "optical_frequencies_at_gamma_cm-1": [147, 157, 180, 184, 191, 201, 215, 233, 236, 236, 242, 245, 268, 271, 302, 306, 325, 328, 329, 369, 393], "frequencies_at_zone_boundary_cm-1": {"q = (0, 0, 1)": [81, 87, 106, 109, 111, 116, 192, 200, 206, 229, 230, 231, 235, 241, 241, 260, 282, 305, 308, 318, 334, 342, 371, 384], "q = (0, 1/2, 1/2)": [122, 127, 140, 168, 170, 179, 182, 193, 195, 200, 206, 215, 216, 230, 240, 244, 264, 299, 300, 305, 309, 336, 373, 380], "q = (1/2, 1/2, 0)": [125, 131, 134, 143, 158, 158, 175, 176, 188, 192, 197, 200, 208, 218, 234, 245, 285, 304, 322, 329, 331, 344, 387, 394], "q = (1/2, 0, 1/2)": [131, 140, 146, 167, 171, 182, 184, 197, 200, 204, 208, 215, 228, 234, 249, 256, 264, 302, 304, 308, 311, 337, 357, 382]}, "dispersion_cm-1": {"(ζ, 0, 0)": {"ζ = 0": [0, 0, 0, 147, 157, 180, 184, 191, 201, 215, 233, 236, 236, 242, 245, 268, 271, 302, 306, 325, 328, 329, 369, 393], "ζ = 1/4*": [81, 86, 120, 145, 156, 181, 191, 193, 207, 209, 223, 227, 227, 243, 246, 260, 276, 297, 305, 320, 320, 330, 363, 388], "ζ = 1/2": [132, 143, 149, 154, 166, 182, 183, 196, 200, 203, 218, 222, 227, 241, 244, 255, 269, 297, 302, 305, 310, 342, 358, 381], "ζ = 3/4*": [89, 103, 129, 138, 147, 165, 188, 198, 204, 219, 219, 231, 233, 236, 243, 256, 272, 304, 306, 313, 321, 345, 364, 382], "ζ = 1": [81, 87, 106, 109, 111, 116, 192, 200, 206, 229, 230, 231, 235, 241, 241, 260, 282, 305, 308, 318, 334, 342, 371, 384]}, "(0, ζ, 0)": {"ζ = 0": [0, 0, 0, 147, 157, 180, 184, 191, 201, 215, 233, 236, 236, 242, 245, 268, 271, 302, 306, 325, 328, 329, 369, 393], "ζ = 1/4*": [94, 113, 115, 133, 135, 166, 175, 207, 208, 213, 218, 222, 232, 234, 239, 251, 272, 296, 313, 317, 322, 334, 367, 386], "ζ = 1/2": [120, 134, 145, 149, 171, 181, 188, 193, 199, 203, 205, 208, 221, 231, 238, 244, 262, 299, 300, 305, 311, 334, 374, 380], "ζ = 3/4*": [60, 66, 119, 122, 175, 186, 188, 194, 208, 211, 220, 226, 230, 234, 236, 258, 273, 299, 306, 313, 324, 324, 376, 384], "ζ = 1": [81, 87, 106, 109, 111, 116, 192, 200, 206, 229, 230, 231, 235, 241, 241, 260, 282, 305, 308, 318, 334, 342, 371, 384]}, "(0, 0, ζ)": {"ζ = 0": [0, 0, 0, 147, 157, 180, 184, 191, 201, 215, 233, 236, 236, 242, 245, 268, 271, 302, 306, 325, 328, 329, 369, 393], "ζ = 1/4*": [21, 28, 29, 137, 161, 174, 178, 194, 209, 213, 231, 235, 236, 242, 245, 268, 270, 300, 310, 325, 327, 330, 369, 392], "ζ = 1/2": [43, 56, 58, 122, 154, 155, 182, 198, 209, 219, 230, 233, 238, 242, 244, 264, 275, 301, 312, 324, 330, 334, 370, 389], "ζ = 3/4*": [63, 83, 86, 104, 133, 136, 189, 201, 206, 227, 229, 231, 237, 241, 242, 261, 280, 303, 310, 320, 333, 339, 370, 386], "ζ = 1": [81, 87, 106, 109, 111, 116, 192, 200, 206, 229, 230, 231, 235, 241, 241, 260, 282, 305, 308, 318, 334, 342, 371, 384]}}, "density_of_states": {"bin_width_cm-1": 20, "percent_of_modes": [0, 0, 0, 1, 2, 3, 6, 6, 8, 11, 13, 11, 5, 5, 2, 10, 8, 1, 3, 5]}, "mean_frequency_cm-1": 233, "mean_frequency_by_element_cm-1": {"Mn": 201, "Fe": 196, "Al": 291}, "debye_temperature_of_the_mean_frequency_K": 447, "widest_gap_cm-1": 11, "branch_groups": [{"branches": 22, "range_cm-1": [0, 346], "kinetic_energy_percent": {"Fe": 41, "Al": 32, "Mn": 27}}, {"branches": 2, "range_cm-1": [357, 394], "kinetic_energy_percent": {"Al": 94}}], "zero_point_energy_meV_per_atom": 43.3, "vibrational_free_energy_meV_per_atom": {"50 K": 43, "100 K": 42, "200 K": 30, "298 K": 8, "600 K": -99, "1000 K": -299}, "vibrational_entropy_J_per_K_mol_atoms": {"50 K": 1.1, "100 K": 5.7, "200 K": 16.7, "298 K": 25.1, "600 K": 41.5, "1000 K": 54.0}, "isochoric_heat_capacity_J_per_K_mol_atoms": {"50 K": 3.1, "100 K": 11.3, "200 K": 19.6, "298 K": 22.3, "600 K": 24.2, "1000 K": 24.7}, "isochoric_specific_heat_at_298_K_J_per_g_K": 0.497, "mean_on_site_force_constant_N_per_m": {"Mn": 144, "Fe": 136, "Al": 144}, "rms_displacement_along_one_axis_at_298_K_Å": {"Mn": 0.074, "Fe": 0.073, "Al": 0.075}, "rms_displacement_along_one_axis_at_0_K_Å": {"Mn": 0.042, "Fe": 0.041, "Al": 0.049}, "rms_displacement_by_axis_at_298_K_Å": {"Mn": {"a": 0.072, "b": 0.075, "c": 0.074}, "Fe": {"a": 0.069, "b": 0.074, "c": 0.075}, "Al": {"a": 0.074, "b": 0.079, "c": 0.073}}}, "structure": {"cell": {"a": 3.842, "b": 3.604, "c": 15.184}, "sites": [["Mn", "4i", 0, 0, 0.246], ["Fe", "2a", 0, 0, 0], ["Fe", "4j", 0.5, 0, 0.3819], ["Al", "2c", 0.5, 0.5, 0], ["Al", "4j", 0.5, 0, 0.1281]], "relaxed_in": "r²SCAN", "starting_structure": "a calculated one from the Alexandria database"}, "ground_state": {"method": "r²SCAN", "program": "dft", "energy_above_hull_meV_per_atom": 63, "magnetic_order": "antiferromagnetic"}, "notes_on_the_results": {"notes": ["The zone's boundary is listed only where a wave doubles the cell. The softest mode there has 62% of its kinetic energy on Mn, 23% on Fe and 15% on Al, and moves the atoms mostly along a. Mn moves furthest.", "The forces are those of its calculated antiferromagnetic order at 0 K.", "The remaining notes are on the crystal's structure and ground state.", "The crystal's relaxation moved far from the starting structure.", "In its magnetic order, a distortion strains the crystal by up to 0.4% and shifts atoms by up to 0.04 Å, which is averaged out in the structure that is given."]}, "run_times": {"this_property": ["r²SCAN single point, 155 runs (spin-polarised): from 62 s (16 atoms, 512 k-points) to 34 min (64 atoms, 128 k-points) on 16 vCPUs, summing to 27 h.", "phonopy, phonon spectrum and thermal properties from given force constants (8 atoms): 1 s on 4 vCPUs (AMD EPYC).", "phonopy, phonon density of states from given force constants (8 atoms): 1 s on 4 vCPUs (AMD EPYC).", "phonopy, phonon dispersion from given force constants (8 atoms): 1 s on 4 vCPUs (AMD EPYC).", "Together these used 437 vCPU-hours."]}}